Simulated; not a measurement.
{"formula": "ScNiRu2C", "space_group": "P4/mmm", "property": "plasma frequency and Fermi velocity", "method": {"name": "r²SCAN", "program": "The DFT code and BoltzTraP2 26.3.1", "known_error": "In our tests on 28 metals, its plasma frequencies missed the measured ones by 13% in the median and were mostly too high, most of all in the magnets Fe and FeSn, at 1.7 and 2.6 times the measured."}, "notes": ["BoltzTraP2 interpolated the bands from 294 irreducible k-points. The sums over the Fermi surface are at 300 K, without spin–orbit coupling. The plasma frequency is Drude's, unscreened. All electrons are taken to have one mean free path λ, which isn't calculated. Correlations that make electrons heavier are left out.", "These are the figures of the magnetic order that is given, and can change much with that order."], "caution": "The crystal's structure or ground state is in some doubt; see the notes after the results.", "values": {"plasma_frequency_eV": 3.07, "rms_fermi_velocity_1e5_m_per_s": 4.3, "resistivity_times_mean_free_path_1e-16_ohm_m2": 24.3, "lowest_plasma_frequency_eV": 1.81, "highest_plasma_frequency_eV": 3.53, "resistivity_times_mean_free_path_along_best_axis_1e-16_ohm_m2": 18.7, "resistivity_times_mean_free_path_along_worst_axis_1e-16_ohm_m2": 61.2, "spin_polarisation_of_current_percent": -50}, "structure": {"cell": {"a": 4.085, "c": 3.791}, "sites": [["Sc", "1a", 0, 0, 0], ["Ni", "1c", 0.5, 0.5, 0], ["Ru", "2e", 0, 0.5, 0.5], ["C", "1d", 0.5, 0.5, 0.5]], "relaxed_in": "r²SCAN", "starting_structure": "a calculated one from the Alexandria database"}, "ground_state": {"method": "r²SCAN", "program": "dft", "energy_above_hull_meV_per_atom": 0, "magnetic_order": "ferromagnetic"}, "notes_on_the_results": {"notes": ["The plasma frequency is 3.53 eV in the ab plane and 1.81 along c, with a root mean square of 3.07.", "The resistivity times λ is 18.7 × 10⁻¹⁶ Ω m² in the ab plane and 61.2 along c, with a harmonic mean of 24.3.", "The mean plasma frequency is 1.53 eV for the majority spin and 2.66 eV for the minority spin, which add in squares. In these sums the two spins have 0.05 and 0.20 states per eV and atom, with root-mean-square velocities of 4.73 and 4.18 × 10⁵ m/s. With one relaxation time, the current's spin polarisation is 50%, in favour of the minority spin.", "The remaining notes are on the crystal's structure and ground state.", "DFT often gives a metal weak moments that the real one lacks, so this one's may not be real."]}, "run_times": {"this_property": ["r²SCAN single point with band energies (5 atoms, 1,296 k-points, bands at 120 k-points, spin-polarised): 17 s on 4 vCPUs (AMD EPYC).", "r²SCAN single point with band energies, 2 runs (5 atoms, 1,296 k-points, spin-polarised): 10 s (bands at 294 k-points) and 15 s (bands at 320 k-points) on 16 vCPUs (AMD EPYC).", "BoltzTraP2, band interpolation and Boltzmann transport, 2 runs (5 atoms, 10 bands): 8 s (120 irreducible k-points) and 9 s (294 irreducible k-points) on 4 vCPUs (Intel Xeon).", "Together these used 8.9 vCPU-minutes."]}}